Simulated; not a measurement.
{"formula": "VFe3Rh4", "space_group": "Pmma", "property": "magnetic ground state among collinear orders", "method": {"name": "r²SCAN", "program": "dft", "known_error": "On metals of V to Ni other than oxides and halides in our tests, it told rightly whether a magnet has a net moment or is an antiferromagnet in 82 of 96, made strong magnets' net moments 14% too large on average, and gave moments to 13 of 22 that have no magnetic order. Its competing phases and elements may have used any of our builds. Put on one zero, their energies agreed within 0.13 meV per atom in nine of ten, but about one magnetic run in fifty ended in another state."}, "notes": ["The moments are spins alone, and a site's is that within a sphere whose radius is about 0.4 of its atom's shortest bond.", "A label such as Fe1 counts that element's sites, in the structure's order.", "Moments that are too large can reverse the polarisation's sign, as they do in iron.", "r²SCAN puts the magnetic metals Cr, Fe and Co too low in energy beside many of their compounds, so one that has been made can seem unstable, most of all where that element is among its competing phases.", "In our tests r²SCAN made most magnetic metals' net moments too large, a few by over half. A weak moment can be several times too large, and even a large one may not be real."], "caution": "Some of these results are doubtful; see the notes after them.", "structure": {"cell": {"a": 8.465, "b": 5.932, "c": 4.288}, "sites": [["V", "2a", 0, 0, 0], ["Fe", "2b", 0, 0.5, 0], ["Fe", "2e", 0.25, 0, 0.4478], ["Fe", "2f", 0.25, 0.5, 0.4514], ["Rh", "4h", 0, 0.2532, 0.5], ["Rh", "4k", 0.25, 0.2542, 0.9501]], "relaxed_in": "r²SCAN", "starting_structure": "a calculated one from the Alexandria database"}, "values": {"magnetic_order": "ferrimagnetic", "kind_of_order_is_decided_in_this_method": true, "net_moment_μB_per_formula_unit": 11.35, "magnetisation_T": 1.23, "site_moments_μB": {"V": -1.47, "Fe1": 3.35, "Fe2": 3.38, "Fe3": 3.42, "Rh1": 0.82, "Rh2": 0.79}, "spin_polarisation_at_fermi_level_percent": -73, "list_of_orders": [{"order": "the ground state's order (spins opposed in all of the Fe2–V pairs at 2.86 Å, none of the Fe1–Fe3 pairs at 2.87 Å and all of the Fe1–V pairs at 2.97 Å)", "energy_meV_per_magnetic_atom": 0}, {"order": "spins opposed in all of the Fe2–V pairs at 2.86 Å, all of the Fe1–Fe3 pairs at 2.87 Å and all of the Fe1–V pairs at 2.97 Å (1.1 μB on V)", "energy_meV_per_magnetic_atom": 30}, {"order": "spins opposed in all of the Fe2–V pairs at 2.86 Å, half of the Fe1–Fe3 pairs at 2.87 Å and all of the Fe1–V pairs at 2.97 Å", "energy_meV_per_magnetic_atom": 35}]}, "ground_state": {"method": "r²SCAN", "program": "dft", "energy_above_hull_meV_per_atom": 64}, "notes_on_the_results": {"notes": ["By their coarse meshes of k-points, the list's energies can be several meV off.", "The polarisation is averaged over about 0.1 eV, and is negative since it favours the minority spin.", "The crystal's relaxation moved far from the starting structure.", "Spins are opposed in all of the Fe2–V pairs at 2.86 Å and in none of the Fe1–Fe3 pairs at 2.87 Å.", "This is the lowest state found from 69 collinear starts. The list's distances and energies, per V or Fe atom, are from rougher runs with fewer k-points, on the structure relaxed from parallel spins. Some spins of a parallel start turned over by themselves, so there is no relaxed parallel state to compare with. The list leaves out further states, from +49 up.", "The ground state leaves out spin–orbit coupling, which is strong on Rh, and can change or remove the moments, and with them the order and any gap."]}}